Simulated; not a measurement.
{"formula": "SrIn2CrF8", "space_group": "P-1", "property": "magnetocrystalline anisotropy and orbital moments", "method": {"name": "r²SCAN with spin–orbit coupling, in the projected form, by second variation", "program": "dft", "known_error": "Our tests hardly cover such a crystal, and so don't give its error. r²SCAN has no unique form for spins that can tilt. On 60 random magnets with small cells, in the DFT code but with older PAW data and coarser k-meshes, the spin–orbit part in its multicollinear form, which we trust less, differed from the projected form's by a median of 21%, and had the other sign for 6. In the projected form, second variation came within 10% of self-consistent runs for 56 of the 58 of those that had both."}, "notes": ["These values belong to the calculated collinear order, which may well not be the real one, and another order would have others.", "The anisotropy field is 2K/M, the magnetic hardness is √(K/μ₀M²), and the bound on the energy product is for a coercivity as large as that field.", "None of the insulators with first-row d³ or high-spin d⁵ ions that we set against measurement had a measured anisotropy over 0.3 meV per magnetic atom. Where the calculated one was larger, PBE and r²SCAN have differed by as much as a factor of two or three.", "The anisotropy is for 0 K, and includes the dipolar energy. We haven't tested the orbital moments against measurements.", "The remaining notes are on the crystal's structure and ground state.", "In our tests on five chlorides and bromides, the gap in r²SCAN with a U was up to 1.5 eV too narrow. We have tested no fluoride, whose gap may be several eV too narrow.", "r²SCAN+U can choose the wrong magnetic order, or give one to a crystal that really has none."], "caution": "Some of these results are doubtful; see the notes after them.", "structure": {"cell": {"a": 5.146, "b": 5.455, "c": 6.455, "alpha": 92.06, "beta": 93.11, "gamma": 92.04}, "sites": [["Sr", "1a", 0, 0, 0], ["In", "2i", 0.4588, 0.5388, 0.7149], ["Cr", "1b", 0, 0, 0.5], ["F", "2i", 0.0931, 0.7363, 0.681], ["F", "2i", 0.1593, 0.23, 0.7161], ["F", "2i", 0.2976, 0.606, 0.0378], ["F", "2i", 0.3789, 0.1013, 0.2281]], "relaxed_in": "r²SCAN+U (U = 1 eV on Cr)", "starting_structure": "a calculated one from the Alexandria database"}, "values": {"anisotropy_constant_MJ_per_m3": 0.35, "anisotropy_energy_meV_per_magnetic_atom": 0.39, "easy_axis": "[1 −0.05 −0.42]", "direction_is_clear_of_the_known_error": null, "anisotropy_field_T": 3.4, "magnetic_hardness_parameter": 2.56, "bound_on_the_energy_product_kJ_per_m3": 13, "spin_magnetisation_T": 0.26, "orbital_moments_μB": {"spins along [1 −0.05 −0.42]": {"Cr": -0.031}, "spins along [0.18 1 0.15]": {"Cr": -0.01}}}, "ground_state": {"method": "r²SCAN+U", "program": "dft", "energy_above_hull_meV_per_atom": 79, "magnetic_order": "ferromagnetic", "kind_of_order_is_decided_in_this_method": false}, "notes_on_the_results": {"notes": ["These values may be far off, even in sign, since it is an insulator whose Cr has 4 of one spin's d orbitals, and none of the other's, over 80% full.", "Spin–orbit coupling is added to the collinear state by second variation. In r²SCAN the spin moments within atomic spheres are Cr 3.01 μB. This calculation leaves out the U, so its moments and gap differ from the ground state's. Without spin–orbit coupling, and on a rough k-mesh, the gap is about 1.9 eV.", "The easiest direction comes out as [1 −0.05 −0.42]. Spins along [0.18 1 0.15] cost 0.391 meV per magnetic atom more, and along [0.68 −0.24 1], the hardest, 0.401. The barrier between the first two is K = 0.346 MJ/m³.", "In meV per magnetic atom, the energy along [0.18 1 0.15] less that along [1 −0.05 −0.42] is made of +0.396 from spin–orbit coupling in second variation and −0.005 from the dipolar fields between the atoms (without a sample's shape). Half the change in each element's spin–orbit energy is Sr −0.001, In −0.001, Cr +0.406, F −0.007. That splits what two elements cause together equally between them, and would add up to the first part if second order were exact.", "Orbital moments are means over a site's atoms, projected on orthogonalised (Löwdin) atomic orbitals, in second variation, and positive where parallel to the atom's spin.", "The dipolar part is summed over the spin density of the run without spin–orbit coupling. It leaves out each atom's field on itself, taking an atom to be all the points that lie nearest to it. With touching spheres as the atoms, it would be +0.038 meV per magnetic atom, in place of −0.005.", "In its projected form, r²SCAN sees the spin density only along the direction that is being tested, so a tilt of the spins away from that direction has no exchange field.", "The finest k-mesh has 432 points, with a smearing of 0.05 eV. The directions are compared by their free energies at that smearing. The PAW data and the cutoff, of 627 eV, are the defaults of the DFT code.", "The remaining notes are on the crystal's structure and ground state.", "The magnetic order is undecided, since the lowest states are too close to rank with confidence."]}, "run_times": {"this_property": ["r²SCAN single point (12 atoms, 54 k-points, spin-polarised): 40 s on 4 vCPUs (Intel Xeon).", "NumPy and SciPy, dipolar sum over the spin density: 11 s on 4 vCPUs (Intel Xeon).", "r²SCAN single point with force-theorem magnetic anisotropy, continued from the converged state (12 atoms, 54 k-points, 432-point k-mesh for the non-self-consistent bands, spin-polarised): 7.9 min on 4 vCPUs (Intel Xeon).", "Together these used 35 vCPU-minutes."]}}